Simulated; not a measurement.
{"formula": "YMg2Pd9", "space_group": "R-3m", "property": "relaxed structure and formation energy", "method": {"name": "r²SCAN", "program": "dft", "known_error": "On alloys and other crystals with few anions or none in our tests, it missed measured formation enthalpies by 0.05 eV per atom and volumes by 1.5% on average. Its competing phases and elements may have used any of our builds. Put on one zero, their energies agreed within 0.13 meV per atom in nine of ten, but about one magnetic run in fifty ended in another state."}, "notes": ["A learned potential took the relaxation's first steps, and DFT finished it. No distortion of lower symmetry was looked for, except any that an order of spins or orbitals brings, so the crystal may be unstable against one.", "The hull is built from a list of measured and predicted phases of these elements, in the same method. Most of those were relaxed by a learned potential and then loosely by DFT, which in a few left the potential's cell as it was.", "In our tests the cohesive energies of 22 transition metals missed by 0.4 eV per atom on average, and a compound carries its elements' errors in proportion.", "The states at the Fermi level are averaged over about 0.1 eV.", "A label such as Pd1 counts that element's sites, in the structure's order.", "The formation energy is relative to hcp Y (ferromagnetic in r²SCAN, unlike the real metal; the moments lower that metal by about 40 meV per Y atom), hcp Mg and fcc Pd (ferromagnetic in r²SCAN, unlike the real metal; the moments lower that metal by about 10 meV per Pd atom)."], "values": {"formation_energy_eV_per_atom": -0.467, "energy_above_hull_meV_per_atom": 141, "cohesive_energy_eV_per_atom": 4.17, "band_gap_eV": 0.0, "states_at_fermi_level_per_eV_per_atom": 0.75, "unenhanced_sommerfeld_coefficient_mJ_per_K2_per_mol_of_atoms": 1.76, "density_g_per_cm3": 8.79, "volume_Å3_per_atom": 17.24, "magnetic_order": "none", "dimensions_of_bonding": 3, "is_polar": false, "nearest_neighbours_Å": {"Pd–Pd": 2.58, "Mg–Pd": 3.02, "Y–Pd": 3.02}, "neighbours": {"Y": "18 Pd (6 at 3.02 and 12 at 3.46 Å) and 2 Mg at 3.79 Å", "Mg": "12 Pd (6 at 3.02, 3 at 3.07 and 3 at 3.09 Å), 3 Mg at 3.24 Å and 1 Y at 3.79 Å", "Pd1": "6 Pd at 2.60 Å and 6 Mg at 3.07 Å [icosahedron]", "Pd2": "9 Pd (3 at 2.72, 3 at 2.73 and 3 at 3.02 Å) and 3 Y at 3.02 Å", "Pd3": "7 Pd at 2.58 to 2.73 Å, 3 Mg (2 at 3.02 and 1 at 3.09 Å) and 2 Y at 3.46 Å [icosahedron]"}, "lowest_mixture_of_other_formulas": [{"formula": "MgPd3", "space_group": "I4/mmm", "share_of_atoms": 0.667, "formation_energy_eV_per_atom": -0.471, "structure_is_from": "the Materials Project"}, {"formula": "YPd3", "space_group": "Pm-3m", "share_of_atoms": 0.333, "formation_energy_eV_per_atom": -0.883, "structure_is_from": "the Materials Project"}], "energy_above_that_mixture_meV_per_atom": 141}, "structure": {"cell": {"a": 5.223, "c": 26.269}, "sites": [["Y", "3a", 0, 0, 0], ["Mg", "6c", 0, 0, 0.1441], ["Pd", "3b", 0, 0, 0.5], ["Pd", "6c", 0, 0, 0.3335], ["Pd", "18h", 0.1649, 0.8351, 0.247]], "relaxed_in": "r²SCAN", "before_relaxation": {"source": "a guess, made by putting other elements into a known structure and scaling its cell", "space_group": "R-3m", "cell": {"a": 5.252, "c": 25.606}, "sites": [["Y", "3a", 0, 0, 0], ["Mg", "6c", 0, 0, 0.1438], ["Pd", "3b", 0, 0, 0.5], ["Pd", "6c", 0, 0, 0.3336], ["Pd", "18h", 0.1656, 0.8344, 0.2491]]}}, "notes_on_the_results": {"notes": ["Another structure of this formula, one from Alexandria in space group P4/mmm, lies 123 meV per atom below the crystal. That structure has a formation energy of −0.590 eV per atom and 15.9 Å³ per atom, and is listed with 12 atoms in its primitive cell. On its own mesh of k-points, that structure's gap is zero in r²SCAN.", "No lower state came from starting with parallel or opposed spins."]}, "run_times": {"relaxation_and_ground_state": ["The learned potential PET-MAD, first guess at the structure, which DFT may not use (12 atoms): 14 s on 4 vCPUs (AMD EPYC).", "r²SCAN single point, 8 runs (12 atoms): from 12 s (49 k-points, spin-polarised) to 27 s (500 k-points) on 4 vCPUs (Intel Xeon), summing to 2.7 min.", "r²SCAN single point, 5 runs (spin-polarised, light settings): from 9 s (12 atoms, 196 k-points) to 44 s (24 atoms, 100 k-points) on 16 vCPUs, summing to 2.3 min.", "r²SCAN relaxation, 2 runs (12 atoms): 8 s (196 k-points, 5 steps) and 15 s (500 k-points, 4 steps) on 16 vCPUs (Intel Xeon).", "r²SCAN single point with band energies (12 atoms, 256 k-points, bands at 150 k-points): 9 s on 16 vCPUs (AMD EPYC).", "Together these used 57 vCPU-minutes."]}}